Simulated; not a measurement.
{"formula": "BaNb2N4", "space_group": "Cc", "property": "Bader charges", "method": {"name": "r²SCAN, with Bader's analysis of the density", "program": "our DFT code", "known_error": "In our tests on over 100 crystals, our DFT code's and VASP's mean charges of an element differed by 0.01 e in the median, and by about 0.3 e at most, in perchlorates, where our DFT code's match a calculation with all the electrons."}, "notes": ["Sites are numbered by element in the order of the structure's list, and are given only where an element's atoms differ by 0.05 e or more.", "A Bader charge is not an oxidation state: in a salt it's usually smaller, and in an alloy it also counts how the atoms share the space.", "Our own script averages the atoms' charges, and gives any maximum of the density on a bond between two like atoms of a non-metal or metalloid to those atoms.", "The remaining notes are on the crystal's structure and ground state.", "The gap in r²SCAN is typically 20 to 30% too narrow, by our tests."], "caution": "The crystal's structure or ground state is in some doubt; see the notes after the results.", "structure": {"cell": {"a": 8.488, "b": 13.974, "c": 6.138, "beta": 131.95}, "sites": [["Ba", "4a", 0, 0.1119, 0], ["Nb", "4a", 0.0862, 0.434, 0.7218], ["Nb", "4a", 0.2708, 0.2239, 0.7625], ["N", "4a", 0.0292, 0.2394, 0.3504], ["N", "4a", 0.197, 0.4816, 0.5495], ["N", "4a", 0.2236, 0.3169, 0.9425], ["N", "4a", 0.2859, 0.0954, 0.912]], "relaxed_in": "r²SCAN", "starting_structure": "a calculated one from the Alexandria database"}, "values": {"mean_charges_e": {"Ba": 1.56, "Nb": 2.33, "N": -1.55}, "charges_of_unlike_sites_e": {"N1": -1.55, "N2": -1.57, "N3": -1.51, "N4": -1.59}, "mean_basin_volumes_Å3": {"Ba": 28.6, "Nb": 12.5, "N": 20.4}}, "ground_state": {"method": "r²SCAN", "program": "our DFT code", "energy_above_hull_meV_per_atom": 39, "magnetic_order": "none"}, "notes_on_the_results": {"notes": ["The remaining notes are on the crystal's structure and ground state.", "The crystal lies 39 meV per atom above another structure of this formula, one from the Materials Project in space group Pa-3."]}, "run_times": {"this_property": ["Our DFT code, r²SCAN single point with Bader charges (14 atoms, 144 k-points): 34 s on 4 vCPUs (AMD EPYC)."]}}